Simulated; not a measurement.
{"formula": "MgO", "space_group": "P6_3/mmc", "property": "lattice thermal conductivity", "of": {"temperature_K": 600}, "method": {"name": "the phonons' Boltzmann equation with three-phonon, four-phonon and isotope scattering, and wave-like tunnelling between branches, on forces from r²SCAN", "program": "The DFT code, phono3py 4.13 and FourPhonon 1.3, with our own scripts for the force constants", "known_error": "In our test of r²SCAN near 300 K on 44 crystals that are bonded in three dimensions, it lay typically 13% above single crystals' measured values and 50% above polycrystals', and one in ten was off by a factor of 2."}, "notes": ["The conductivity is a mean over directions, for the perfect lattice as it is at 0 K, whether or not that survives to this temperature.", "The force constants were fitted to the forces in 46 randomly displaced supercells, with Born charges found by perturbation theory with r²SCAN.", "The strongest bonds set the cubic forces' share, which says little of a loosely held atom.", "The carriers' medians are weighted by the heat that each mode carries, and that of the free path needn't be the product of the other two. These medians follow whichever modes still carry the heat, so more scattering can raise them.", "Branches are counted from the lowest at each wavevector.", "The phonons' mesh has 243 wavevectors, and a listed mode's share of the heat is that of all its equivalent wavevectors together. The modes nearest Γ also stand for the longer waves that the mesh misses, so their shares, and those of the lowest frequencies, depend on the mesh. The four-phonon rates are sampled at random, so the lifetime and share of a mode that is scattered mostly that way can be far off.", "Tunnelling between branches is in the conductivity, and is left out of the shares of the heat and of the medians.", "An element's sites are numbered in the order in which the structure lists them.", "Wavevectors q are in the reciprocal axes of the conventional cell.", "The remaining notes are on the crystal's structure and ground state.", "The gap in r²SCAN is typically 20 to 30% too narrow, by our tests."], "values": {"conductivity_W_per_m_K": 10, "conductivity_by_axis_W_per_m_K": {"a": 12, "b": 12, "c": 8.3}, "isotopically_pure_conductivity_W_per_m_K": 11, "conductivity_in_100_nm_grains_W_per_m_K": 9.5, "conductivity_by_axis_within_one_100_nm_grain_W_per_m_K": {"a": 11, "b": 11, "c": 6.9}, "frequency_below_which_heat_is_carried_in_100_nm_grains_cm-1": {"50%": 258, "90%": 418}, "percent_of_heat_by_the_lowest_three_branches_in_100_nm_grains": 12, "lattice_thermal_diffusivity_mm2_per_s": 2.6, "isochoric_heat_capacity_MJ_per_m3_K": 4.09, "heat_carriers": {"median_free_path_nm": 5.5, "median_speed_km_per_s": 4.7, "median_lifetime_ps": 1.1, "percent_of_heat_capacity_that_carries_half_the_heat": 5.0}, "frequency_below_which_heat_is_carried_cm-1": {"50%": 242, "90%": 408}, "percent_of_heat_by_frequency_cm-1": {"0 to 50": 3, "50 to 100": 12, "100 to 150": 9, "150 to 200": 11, "200 to 250": 16, "250 to 300": 17, "300 to 350": 14, "350 to 400": 7, "400 to 450": 4, "450 to 500": 4, "over 500": 3}, "percent_of_heat_by_branch": {"1": 4, "2": 5, "3": 3, "4": 4, "5": 6, "6": 3, "7 to 72": 76}, "modes_that_carry_the_most_heat": [{"branch": 8, "at": "q = (0, 0, 1/3)", "equivalent_wavevectors": 2, "frequency_cm-1": 79, "speed_km_per_s": 10, "lifetime_ps": 17, "percent_of_heat": 3.5}, {"branch": 8, "at": "q = (1/9, 0, 1/3)", "equivalent_wavevectors": 12, "frequency_cm-1": 143, "speed_km_per_s": 9.1, "lifetime_ps": 1.5, "percent_of_heat": 3.1}, {"branch": 5, "at": "q = (0, 0, 1/3)", "equivalent_wavevectors": 2, "frequency_cm-1": 40, "speed_km_per_s": 10, "lifetime_ps": 57, "percent_of_heat": 3.0}, {"branch": 2, "at": "q = (1/9, 0, 1/3)", "equivalent_wavevectors": 12, "frequency_cm-1": 89, "speed_km_per_s": 5.8, "lifetime_ps": 2.8, "percent_of_heat": 2.3}, {"branch": 8, "at": "q = (1/9, 0, 0)", "equivalent_wavevectors": 6, "frequency_cm-1": 141, "speed_km_per_s": 9.4, "lifetime_ps": 1.6, "percent_of_heat": 1.9}, {"branch": 1, "at": "q = (1/9, 0, 1/3)", "equivalent_wavevectors": 12, "frequency_cm-1": 79, "speed_km_per_s": 6.1, "lifetime_ps": 1.9, "percent_of_heat": 1.8}, {"branch": 2, "at": "q = (1/9, 0, 0)", "equivalent_wavevectors": 6, "frequency_cm-1": 87, "speed_km_per_s": 5.8, "lifetime_ps": 3.5, "percent_of_heat": 1.6}, {"branch": 4, "at": "q = (1/9, 0, 1/3)", "equivalent_wavevectors": 12, "frequency_cm-1": 97, "speed_km_per_s": 6.6, "lifetime_ps": 2.6, "percent_of_heat": 1.2}], "heat_capacity_weighted_anharmonic_linewidth_percent_of_frequency": 2.5, "cubic_forces_at_classical_thermal_displacements_percent_of_harmonic": 17, "four_phonon_percent_of_heat_carrying_phonons_scattering": 21, "tunnelling_percent_of_conductivity": 14}, "structure": {"cell": {"a": 2.965, "c": 29.46}, "sites": [["Mg", "2a", 0, 0, 0], ["Mg", "2b", 0, 0, 0.25], ["Mg", "4f", "1/3", "2/3", 0.0825], ["Mg", "4f", "1/3", "2/3", 0.6649], ["O", "4e", 0, 0, 0.1237], ["O", "4f", "1/3", "2/3", 0.2061], ["O", "4f", "1/3", "2/3", 0.5412]], "relaxed_in": "r²SCAN", "starting_structure": "a calculated one from the Alexandria database"}, "ground_state": {"method": "r²SCAN", "program": "dft", "energy_above_hull_meV_per_atom": 44, "magnetic_order": "none"}, "notes_on_the_results": {"notes": ["The conductivity would be 32% higher without four-phonon scattering, and 3% lower in the relaxation-time approximation.", "Our own correction for the longest sound waves, which phono3py's mesh samples poorly, has taken 2% off the conductivity.", "The grains' walls are taken to scatter every phonon. The conductivity in grains includes 1.5 W/(m K) of tunnelling, which was calculated again with the walls' scattering added to the modes' widths. The values by axis within one grain include tunnelling.", "Tunnelling isn't calculated again for the mean values without four-phonon scattering and with one isotope of each element, but is held at 1.5 W/(m K).", "By the fitted force constants, the lowest optical mode at Γ is 38 cm⁻¹, moving the atoms mostly perpendicular to c, with 58% of its kinetic energy on Mg (25% on Mg3 and 18% on Mg4) and 42% on O (18% on O3 and 15% on O1); and the lowest mode of the waves that double the cell, at A, is 23 cm⁻¹, moving the atoms mostly perpendicular to c, with 60% of its kinetic energy on Mg (21% on Mg3 and 20% on Mg4) and 40% on O (14% on O3 and 14% on O1). Under 40 cm⁻¹ the fit can be off by tens of cm⁻¹, and can hide a weak instability. A mode can be low because its atoms are heavy, so these shares needn't show which atom is held most loosely.", "A separate calculation of its harmonic spectrum, by frozen waves, found no imaginary mode at its own wavevectors.", "The remaining notes are on the crystal's structure and ground state.", "The crystal lies 44 meV per atom above another structure of this formula, a measured one (COD 9006768) in space group Fm-3m."]}, "run_times": {"this_property": ["Drawing of randomly displaced supercells: 3 s on 4 vCPUs (AMD EPYC).", "r²SCAN single point, 50 runs: from 7 s (72 atoms, 9 k-points) to 34 s (120 atoms, 12 k-points) on 16 vCPUs (AMD EPYC), summing to 12 min.", "r²SCAN DFPT permittivity and Born charges with their ground state (24 atoms, 64 k-points, further k-points of its own for the field's response): 15 s on 16 vCPUs (AMD EPYC).", "phono3py and FourPhonon, phonon Boltzmann transport with three-phonon scattering and randomly sampled four-phonon processes, after a fit of force constants to given forces (24 atoms, 243 three-phonon q-points): 6.9 min on 16 vCPUs (AMD EPYC).", "Together these used 5.1 vCPU-hours."]}}